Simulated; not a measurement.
{"formula": "Cs2CeIn2As4", "space_group": "C2/m", "property": "band gap", "method": {"name": "HSE06, without phonons or spin–orbit coupling, but for the values that name the coupling", "program": "dft", "known_error": "In our three tests on gaps that end in an empty f level, HSE06 without spin–orbit coupling lay 0 to 1.1 eV above the measured optical gap."}, "notes": ["HSE06's band edges were sought on its k-mesh, at points where the ground state's bands lie at or near their edges, and where its own levels pointed to a narrower gap. So a place that symmetry doesn't fix is usually taken from those bands, and is only rough.", "Coordinates of k are in the reciprocal axes of the conventional cell.", "The remaining notes are on the crystal's structure and ground state.", "r²SCAN leaves the 4f electron of trivalent Ce at the Fermi level, which can make an insulator a metal. A partly filled 4f shell has several states in r²SCAN, and a calculation can end in one that is up to 0.1 eV per atom above the lowest."], "caution": "The crystal's structure or ground state is in some doubt; see the notes after the results.", "structure": {"cell": {"a": 16.13, "b": 4.332, "c": 8.568, "beta": 107.11}, "sites": [["Cs", "4i", 0.1298, 0, 0.553], ["Ce", "2a", 0, 0, 0], ["In", "4i", 0.3328, 0, 0.0296], ["As", "4i", 0.1989, 0, 0.1681], ["As", "4i", 0.4907, 0, 0.2242]], "relaxed_in": "r²SCAN+rVV10", "starting_structure": "a calculated one from the Alexandria database"}, "values": {"band_gap_eV": 1.17, "gap_type": "indirect", "valence_top_at": "Γ", "conduction_bottom_at": "near k = (0, 0.5, 0.5)", "least_direct_gap_eV": 1.3, "least_direct_gap_at": "near k = (0.33, 0, −0.15)", "band_gap_with_spin_orbit_eV": 1.11}, "ground_state": {"method": "r²SCAN+rVV10", "program": "dft", "energy_above_hull_meV_per_atom": 5, "band_gap_eV": 0.63, "magnetic_order": "none"}, "notes_on_the_results": {"notes": ["The gap with spin–orbit coupling is HSE06's, less the 0.06 eV that the coupling takes from the gap in r²SCAN on this structure.", "The remaining notes are on the crystal's structure and ground state.", "Its Ce comes out tetravalent, with no moment, which is doubtful in a compound without N, O, F or Cl: in our tests Ce was trivalent in all 30 such compounds that had a gap and a measured structure, though most of their formulas ask for that. So the real crystal, if it exists, may have moments on Ce, and then a narrower gap or none, whatever the method's usual error."]}, "run_times": {"this_property": ["HSE06 single point with band energies (9 atoms, 80 k-points, bands at 7 k-points): 6.6 min on 16 vCPUs (Intel Xeon).", "r²SCAN single point, 2 runs (9 atoms): 5 s (36 k-points) and 24 s (144 k-points) on 4 vCPUs (AMD EPYC).", "r²SCAN single point with band energies (9 atoms, 96 k-points, bands at 139 k-points): 26 s on 16 vCPUs (Intel Xeon).", "r²SCAN single point with band energies, 2 runs (9 atoms, 96 k-points): 13 s (bands at 10 k-points) and 26 s (bands at 34 k-points) on 4 vCPUs.", "r²SCAN+SOC single point with band energies (9 atoms, 60 k-points, with a search for the band edges over many further k-points): 21 s on 16 vCPUs (AMD EPYC).", "Together these used 2.0 vCPU-hours.", "Of these, the runs added for a study of the band edges with spin–orbit coupling (methods run: r²SCAN, r²SCAN+SOC) used 17 vCPU-minutes.", "A calculation may also rest on runs that weren't added for it."]}}